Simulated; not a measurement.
{"formula": "Mg5Cu4Ag", "space_group": "P4/mmm", "property": "electric field gradients and quadrupole couplings", "method": {"name": "r²SCAN", "program": "dft", "known_error": "In our tests on 74 crystals, 83 quadrupole couplings of various elements lay typically 10% from the measured ones, and within 25% four times in five, though small ones can be far off."}, "caution": "Some of these results are doubtful; see the notes after them.", "structure": {"cell": {"a": 3.133, "c": 16.044}, "sites": [["Mg", "1a", 0, 0, 0], ["Mg", "2g", 0, 0, 0.1934], ["Mg", "2g", 0, 0, 0.3875], ["Cu", "2h", 0.5, 0.5, 0.097], ["Cu", "2h", 0.5, 0.5, 0.2892], ["Ag", "1d", 0.5, 0.5, 0.5]], "relaxed_in": "r²SCAN", "starting_structure": "a calculated one from the Alexandria database"}, "values": {"sites": null}, "ground_state": {"method": "r²SCAN", "program": "dft", "energy_above_hull_meV_per_atom": 43, "magnetic_order": "none"}, "notes_on_the_results": {"notes": ["The gradients are for atoms at rest. Vzz is the tensor's principal value of largest size, in 10²¹ V/m², and η its asymmetry. C_Q is the size of eQVzz/h, for ⁶³Cu, which has spin 3/2 and Q = −220 mb (Stone, IAEA, INDC(NDS)-0833, 2021). A site's number counts its element's sites in the structure's order. None is given as a value, since a gradient at Cu didn't settle.", "The gradient at Cu1 didn't settle, since its Vzz of about −0.16 changes by 0.05 on a coarser mesh of k-points.", "At Cu2, Vzz = +0.39 along c and η = 0, so ⁶³Cu has C_Q = 2.09 MHz and its NQR line at 1.04 MHz. A coarser mesh of k-points changes it by 21%.", "By Löwdin's projections, Cu2's d orbitals hold 9.86 electrons, and dxy + dx²−y² − (dxz + dyz)/2 − dz² is 0.00, with z along the axis of Vzz. These counts move charge from anions to cations, so they compare only between sites with like neighbours, and to about 0.03 electron. A positive imbalance makes Vzz more positive, but uneven p orbitals, which aren't counted, often outweigh it.", "Vzz at other sites: Mg1 under 0.005 in size, Mg2 +0.04, Mg3 +0.02, Ag +0.61. Vzz at Ag is unsure, since it changes much with the k-points.", "At another element's site that isn't called unsure, a coarser mesh of k-points may change the gradient by up to a quarter, or by 0.04 × 10²¹ V/m² where it is small."]}, "run_times": {"this_property": ["r²SCAN single point with electric field gradients (10 atoms, 2,646 k-points): 20 s on 16 vCPUs (AMD EPYC).", "r²SCAN single point with electric field gradients (10 atoms, 1,176 k-points): 32 s on 4 vCPUs (AMD EPYC).", "r²SCAN single point (10 atoms, 576 k-points): 29 s on 4 vCPUs (AMD EPYC).", "Together these used 9.4 vCPU-minutes."]}}